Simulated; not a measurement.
{"formula": "RbAuSb", "space_group": "Imma", "property": "relaxed structure and formation energy", "method": {"name": "r²SCAN+rVV10", "program": "our DFT code"}, "notes": ["A learned potential took the relaxation's first steps, and DFT finished it. No distortion of lower symmetry was looked for, except any that an order of spins or orbitals brings, so the crystal may be unstable against one.", "The values with spin–orbit coupling rest on a further run, with no atom moved. All the others leave it out. In our tests on six compounds, our DFT code and VASP differed by 0.01 eV per atom on average in the coupling's effect on the formation energy.", "The hull is built from a list of measured and predicted phases of these elements, in the same method. Most of those were relaxed by a learned potential and then loosely by DFT, which in a few left the potential's cell as it was.", "In our tests the cohesive energies of 22 transition metals missed by 0.4 eV per atom on average, and a compound carries its elements' errors in proportion.", "The states at the Fermi level are averaged over about 0.1 eV.", "The formation energy is relative to bcc Rb, fcc Au and rhombohedral Sb."], "values": {"formation_energy_eV_per_atom": -0.439, "energy_above_hull_meV_per_atom": 35, "cohesive_energy_eV_per_atom": 2.92, "band_gap_eV": 0.0, "states_at_fermi_level_per_eV_per_atom": 0.06, "unenhanced_sommerfeld_coefficient_mJ_per_K2_per_mol_of_atoms": 0.14, "density_g_per_cm3": 6.94, "volume_Å3_per_atom": 32.25, "magnetic_order": "none", "formation_energy_with_spin_orbit_eV_per_atom": -0.429, "band_gap_with_spin_orbit_eV": 0.0, "states_at_fermi_level_with_spin_orbit_per_eV_per_atom": 0.06, "dimensions_of_bonding": 3, "is_polar": false, "nearest_neighbours_Å": {"Au–Sb": 2.63, "Rb–Sb": 3.67}, "neighbours": {"Rb": "3 Sb (1 at 3.67 and 2 at 3.69 Å), 6 Au (4 at 3.70 and 2 at 3.90 Å) and 4 Rb (2 at 3.96 and 2 at 4.01 Å) [2 more Sb at 4.39 Å]", "Au": "2 Sb at 2.63 Å (180° apart), 2 Au at 3.37 Å and 6 Rb (4 at 3.70 and 2 at 3.90 Å)", "Sb": "2 Au at 2.63 Å (80° apart), 2 Sb at 3.17 Å and 3 Rb (1 at 3.67 and 2 at 3.69 Å) [2 more Rb at 4.39 Å]"}, "lowest_mixture_of_other_formulas": [{"formula": "Rb3Au3Sb2", "space_group": "R-3m", "share_of_atoms": 0.667, "formation_energy_eV_per_atom": -0.511, "structure_is_from": "the Materials Project"}, {"formula": "RbAuSb2", "space_group": "P2/m", "share_of_atoms": 0.333, "formation_energy_eV_per_atom": -0.362, "structure_is_from": "Alexandria"}], "energy_above_that_mixture_meV_per_atom": 22}, "structure": {"cell": {"a": 6.232, "b": 6.749, "c": 9.203}, "sites": [["Rb", "4e", 0, 0.25, 0.3825], ["Au", "4a", 0, 0, 0], ["Sb", "4e", 0, 0.25, 0.781]], "relaxed_in": "r²SCAN+rVV10", "before_relaxation": {"source": "a guess, made by putting other elements into another crystal's structure, and relaxing or resizing it with learned potentials", "space_group": "Imma", "cell": {"a": 6.106, "b": 6.782, "c": 9.435}, "sites": [["Rb", "4e", 0, 0.25, 0.3865], ["Au", "4a", 0, 0, 0], ["Sb", "4e", 0, 0.25, 0.786]]}}, "notes_on_the_results": {"notes": ["The crystal lies 35 meV per atom above another structure of this formula, one from our own calculations in space group Cmcm. That structure has a formation energy of −0.474 eV per atom and 34.0 Å³ per atom, and is listed with 12 atoms in its primitive cell. On its own mesh of k-points, that structure's gap is 0.7 eV in r²SCAN+rVV10 (a full calculation, which looks between those k-points, may find it up to 1 eV narrower, or closed).", "The relaxed crystal is itself among the listed phases, one built by analogy with a form of RbAuAs.", "No lower state came from starting with parallel spins.", "It has no gap, as the valence and conduction bands overlap, by at least 0.43 eV.", "With spin–orbit coupling it has no gap, as the valence and conduction bands overlap by at least 0.45 eV. Without it there is none, as they overlap by at least 0.43 eV. The two overlaps come from different k-points, so a change in them needn't all be the coupling's."], "on_the_method": {"known_error": "On compounds with a large volume per atom in our tests, it missed measured formation enthalpies by 0.06 eV per atom and volumes by 1.7% on average. Its competing phases and elements may have used any of our builds. Put on one zero, their energies agreed within 0.13 meV per atom in nine of ten, but about one magnetic run in fifty ended in another state."}}, "run_times": {"relaxation_and_ground_state": ["The learned potential PET-MAD, first guess at the structure, which DFT may not use (6 atoms): 11 s on 4 vCPUs (AMD EPYC).", "Our DFT code, r²SCAN+rVV10 single point, 5 runs (6 atoms): from 11 s (48 k-points, spin-polarised) to 24 s (8×8×8 k-mesh) on 4 vCPUs (Intel Xeon), summing to 83 s.", "Our DFT code, r²SCAN+rVV10 relaxation (6 atoms, 192 k-points, 7 steps): 13 s on 16 vCPUs (Intel Xeon).", "Our DFT code, r²SCAN+rVV10 single point with band energies, 2 runs (6 atoms, 288 k-points): 13 s (bands at 188 k-points) and 15 s (bands at 677 k-points) on 16 vCPUs (Intel Xeon).", "Our DFT code, r²SCAN+rVV10 single point with band energies, 2 runs (6 atoms, 288 k-points): 13 s (bands at 17 k-points) and 23 s (bands at 7 k-points) on 4 vCPUs (Intel Xeon).", "Our DFT code, r²SCAN+rVV10 single point with density of states (6 atoms, 5×5×5 k-mesh, 10×10×10 k-mesh for the density of states): 6 s on 16 vCPUs (Intel Xeon).", "Our DFT code, r²SCAN+rVV10+SOC single point with density of states (6 atoms, 5×5×5 k-mesh, 10×10×10 k-mesh for the density of states): 1.7 min on 16 vCPUs (Intel Xeon).", "Our DFT code, r²SCAN+rVV10+SOC single point with band energies (6 atoms, 5×5×5 k-mesh, bands at 11 k-points): 11 s on 16 vCPUs (Intel Xeon).", "Together these used 51 vCPU-minutes."]}}